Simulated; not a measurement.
{"formula": "EuRhIrSi2", "space_group": "I-4m2", "property": "relaxed structure and formation energy", "method": {"name": "r²SCAN", "program": "dft", "known_error": "On alloys and other crystals with few anions or none in our tests, it missed measured formation enthalpies by 0.05 eV per atom and volumes by 1.5% on average. Its competing phases and elements may have used any of our builds. Put on one zero, their energies agreed within 0.13 meV per atom in nine of ten, but about one magnetic run in fifty ended in another state."}, "notes": ["A learned potential took the relaxation's first steps, and DFT finished it. No distortion of lower symmetry was looked for, except any that an order of spins or orbitals brings, so the crystal may be unstable against one.", "The values with spin–orbit coupling rest on a further run, with no atom moved and the spins started along c. All the others leave it out.", "The hull is built from a list of measured and predicted phases of these elements, in the same method. Most of those were relaxed by a learned potential and then loosely by DFT, which in a few left the potential's cell as it was.", "In our tests the cohesive energies of 22 transition metals missed by 0.4 eV per atom on average, and a compound carries its elements' errors in proportion.", "The states at the Fermi level are averaged over about 0.1 eV.", "Our list of phases has no other structure of this formula, so none was compared.", "r²SCAN puts Eu's filled 4f levels too high, which narrows the gap of a compound of divalent Eu or closes it, and its volume can be 5% too small. It also binds trivalent Eu too weakly, by about 0.6 eV for each Eu atom beyond its usual error, in our test against measurement.", "r²SCAN can choose the wrong magnetic order in a metal."], "caution": "Some of these results are doubtful; see the notes after them.", "values": {"formation_energy_eV_per_atom": -1.065, "energy_above_hull_meV_per_atom": 0, "cohesive_energy_eV_per_atom": 5.88, "band_gap_eV": 0.0, "states_at_fermi_level_per_eV_per_atom": 0.51, "unenhanced_sommerfeld_coefficient_mJ_per_K2_per_mol_of_atoms": 1.21, "density_g_per_cm3": 9.78, "volume_Å3_per_atom": 17.08, "magnetic_order": "antiferromagnetic", "kind_of_order_is_decided_in_this_method": false, "net_moment_μB_per_formula_unit": 0.0, "formation_energy_with_spin_orbit_eV_per_atom": -1.063, "band_gap_with_spin_orbit_eV": 0.0, "states_at_fermi_level_with_spin_orbit_per_eV_per_atom": 0.63, "dimensions_of_bonding": 3, "is_polar": false, "nearest_neighbours_Å": {"Ir–Si": 2.39, "Rh–Si": 2.39, "Eu–Si": 3.18}, "neighbours": {"Eu": "8 Si at 3.18 Å, 4 Rh at 3.27 Å and 4 Ir at 3.27 Å [2 more Si at 3.79 Å]", "Rh": "4 Si at 2.39 Å, 4 Ir at 2.90 Å and 4 Eu at 3.27 Å", "Ir": "4 Si at 2.39 Å, 4 Rh at 2.90 Å and 4 Eu at 3.27 Å", "Si": "2 Rh at 2.39 Å, 2 Ir at 2.39 Å, 1 Si at 2.62 Å and 4 Eu at 3.18 Å [1 more Eu at 3.79 Å]"}, "lowest_mixture_of_other_formulas": [{"formula": "Eu2Rh3IrSi4", "space_group": "P-4m2", "share_of_atoms": 0.667, "formation_energy_eV_per_atom": -1.065, "structure_is_by_analogy": true}, {"formula": "EuIr2Si2", "space_group": "I4/mmm", "share_of_atoms": 0.333, "formation_energy_eV_per_atom": -1.053, "structure_is_from": "the Materials Project"}], "energy_above_that_mixture_meV_per_atom": -4}, "structure": {"cell": {"a": 4.094, "c": 10.191}, "sites": [["Eu", "2a", 0, 0, 0], ["Rh", "2c", 0, 0.5, 0.25], ["Ir", "2d", 0, 0.5, 0.75], ["Si", "4e", 0, 0, 0.3716]], "relaxed_in": "r²SCAN", "before_relaxation": {"source": "a calculated one from the Open Quantum Materials Database", "space_group": "I-4m2", "cell": {"a": 4.129, "c": 10.158}, "sites": [["Eu", "2a", 0, 0, 0], ["Rh", "2c", 0, 0.5, 0.25], ["Ir", "2d", 0, 0.5, 0.75], ["Si", "4e", 0, 0, 0.372]]}}, "notes_on_the_results": {"notes": ["The formation energy is relative to distorted bcc Eu (antiferromagnetic in r²SCAN), fcc Rh, fcc Ir and diamond Si.", "The relaxed crystal is itself among the listed phases, one built by analogy with a form of TbRhIrSi₂.", "The magnetic order is undecided, since the lowest states are too close to rank with confidence."]}, "run_times": {"relaxation_and_ground_state": ["The learned potential PET-OMat, first guess at the structure, which DFT may not use (5 atoms): 10 s on 4 vCPUs (AMD EPYC).", "r²SCAN single point, 7 runs (spin-polarised): from 13 s (5 atoms, 128 k-points) to 46 s (10 atoms, 256 k-points, light settings) on 4 vCPUs (Intel Xeon), summing to 2.8 min.", "r²SCAN single point, 2 runs (10 atoms, spin-polarised): 51 s (576 k-points) and 76 s (288 k-points, light settings) on 16 vCPUs (Intel Xeon).", "r²SCAN relaxation (5 atoms, 512 k-points, spin-polarised, 4 steps): 31 s on 4 vCPUs (Intel Xeon).", "r²SCAN single point with band energies (10 atoms, 576 k-points, bands at 254 k-points, spin-polarised): 75 s on 16 vCPUs (Intel Xeon).", "r²SCAN single point with density of states (10 atoms, 5×5×5 k-mesh, 10×10×10 k-mesh for the density of states, spin-polarised): 10 s on 16 vCPUs (AMD EPYC).", "r²SCAN+SOC single point with density of states (10 atoms, 5×5×5 k-mesh, 10×10×10 k-mesh for the density of states): 44 s on 16 vCPUs (Intel Xeon).", "Together these used 82 vCPU-minutes."]}}